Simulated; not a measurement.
{"formula": "Ca2GeSiN4", "space_group": "I-4", "property": "point defect", "of": {"defect": "Si on Ge's site"}, "method": {"name": "DD-RSH-CAM supercell at one k-point, with the atoms held where r²SCAN left them after a search in PBEsol, and corrected for its size", "program": "VASP 6.6.1, with our DFT code for the band gap and the permittivities, and pydefect 0.10.1 for the correction"}, "notes": ["Charges from +2 to −2 were calculated, in a supercell of 64 atoms whose images lie 10.3 Å apart. There, at one mean-value k-point, away from Γ, VASP relaxed 14 defect structures with PBEsol, and then, with r²SCAN, the best at each charge that the defect held. A relaxation stops, often at its first step in the second functional, once it is predicted to gain under 4 meV more in the first or 8 meV in the second, and that gain is counted. One that runs out of steps may have up to 50 meV left. The size correction (after Kumagai and Oba) uses a static permittivity of 11 to 21 by axis.", "An electron that might trap itself beside it wasn't sought. This Si has no valence electron left to give once the defect's charge is 0, so at +2 the further holes are on the host's atoms. Only the nearest neighbours are listed, so longer bonds may be left out.", "The remaining notes are on the crystal's structure and ground state.", "The gap in r²SCAN is typically 20 to 30% too narrow, by our tests."], "caution": "Some of these results are doubtful; see the notes after them.", "values": {"host_band_gap_eV": 5.55, "stable_charges": null, "transition_levels": [{"charges": "+2/+1", "above_valence_band_eV": null, "below_conduction_band_eV": null}, {"charges": "+1/0", "above_valence_band_eV": null, "below_conduction_band_eV": null}, {"charges": "0/-2", "above_valence_band_eV": null, "below_conduction_band_eV": null}]}, "structure": {"cell": {"a": 5.327, "c": 7.068}, "sites": [["Ca", "2a", 0, 0, 0], ["Ca", "2c", 0, 0.5, 0.25], ["Ge", "2b", 0, 0, 0.5], ["Si", "2d", 0, 0.5, 0.75], ["N", "8g", 0.1591, 0.2599, 0.6295]], "relaxed_in": "r²SCAN", "starting_structure": "a calculated one from the Open Quantum Materials Database"}, "ground_state": {"method": "r²SCAN", "program": "our DFT code", "energy_above_hull_meV_per_atom": 16, "magnetic_order": "none"}, "notes_on_the_results": {"notes": ["VASP then ran DD-RSH-CAM on five of the defect's structures and on the perfect cell, with the atoms held. Those are the states that were stable in r²SCAN or might become so, and the hybrid hasn't tested any other charge. The valence-band top is the perfect cell's highest level, moved by r²SCAN's step from its k-point to the true top, and the gap of 5.6 eV is DD-RSH-CAM's by our DFT code. DD-RSH-CAM's share of exact exchange falls from 100% at short range to 20% at long range, which is the inverse of the crystal's electronic permittivity, and is half way between at 0.3 Å.", "The study in r²SCAN has these doubts. At a charge of −2, but for the move of the conduction-band bottom to HSE06's, electrons are bound hardly more deeply than in the perfect crystal, if at all, and may lie on the host. So that charge isn't counted. A hole traps itself beside it by 0.36 eV, and in the perfect crystal by perhaps 0.23 eV, so the defect hardly binds it, and the energy and levels at a charge of +1 aren't counted. Whether a charge more negative than 0 is stable isn't known, since that turns on an energy that this method can't give. The hybrid ran only on its structures, so a level beside a charge of +1 and −2 isn't settled here either.", "As the Fermi level rises through the gap, the defect's charge seems to go from +2 to +1, then 0, then −2. (+2/+1) isn't settled, and came out 0.13 eV above the valence-band top and 5.43 eV below the conduction-band bottom. (+1/0) isn't settled, and came out 0.58 eV above the valence-band top and 4.98 eV below the conduction-band bottom. (0/−2) isn't settled, and came out 4.81 eV above the valence-band top and 0.75 eV below the conduction-band bottom. It takes more than one electron at once (negative U), and there the charge −1 lies 0.35 eV higher.", "Counting from the valence-band top, the study from r²SCAN's energies, in HSE06's gap of 5.0 eV, has (+1/0) at 0.36 eV; (0/−2) at 4.19 eV. That puts (+1/0) 4.65 eV and (0/−2) 0.82 eV below HSE06's conduction-band bottom. That study's energy at a charge of +1 isn't plain r²SCAN's, whose self-interaction tends to spread a carrier. The trapped hole's energy is taken from its orbital, as calculated in the same structure without that carrier. Not all of that study's levels are settled.", "At a charge of 0, it has 4 N at 1.76 Å, where Ge had 4 N at 1.86 Å. At a charge of +1, with one unpaired electron and 50% of the atoms' spin on one N, it has 4 N at 1.74 to 1.77 Å, where Ge had 4 N at 1.86 Å. At a charge of −2, it has 4 N at 1.75 Å, where Ge had 4 N at 1.86 Å. At a charge of +2, it has 4 N at 1.69 to 1.81 Å, where Ge had 4 N at 1.86 Å, and 2 N atoms have moved 0.6 to 0.7 Å off their sites.", "With self-interaction taken out, the study in r²SCAN traps a hole 0.36 eV from the valence-band top, at a charge of +1. Methods can differ by half an eV or more on such a carrier, even on one structure.", "That near the valence-band top, and at so high a charge, (+2/+1) may not lie in the gap at all, given the error of the correction for the cell's size.", "The remaining notes are on the crystal's structure and ground state.", "The crystal lies 16 meV per atom above another structure of this formula, one from our own calculations in space group Pc."], "on_the_method": {"known_error": "This sort of defect wasn't checked systematically, but donors' levels deeper than 0.1 eV were 0.4 eV from measured ones on average, and anion vacancies' 0.2 eV."}}, "run_times": {"this_property": ["Our DFT code, r²SCAN DFPT permittivity and Born charges with their ground state (8 atoms, 108 k-points, further k-points of its own for the field's response): 11 s on 4 vCPUs (AMD EPYC).", "Our DFT code, RPA@r²SCAN dielectric matrix at one q-point with its ground state (8 atoms, 4 k-points, 900 empty bands, 150 eV screening cutoff): 16 s on 16 vCPUs (AMD EPYC).", "Our DFT code, DD-RSH-CAM single point (8 atoms, 4×4×4 k-mesh): 15 s on 16 vCPUs (AMD EPYC).", "Our DFT code, DD-RSH-CAM's screened stand-in single point with band energies (8 atoms, 4×4×4 k-mesh, bands at 2 k-points): 26 s on 16 vCPUs (AMD EPYC).", "Our DFT code, r²SCAN single point (8 atoms, 108 k-points): 5 s on 4 vCPUs (AMD EPYC).", "Our DFT code, HSE06 single point with band energies (8 atoms, 4×4×4 k-mesh, bands at 2 k-points): 15 s on 16 vCPUs (AMD EPYC).", "Our DFT code, r²SCAN single point with band energies (8 atoms, 6×6×6 k-mesh, bands at 4 k-points): 7 s on 4 vCPUs (AMD EPYC).", "Our DFT code, r²SCAN DFPT Γ-point phonons, permittivity and Born charges with their ground state (8 atoms, 108 k-points, further k-points of its own for the field's response): 13 s on 16 vCPUs (AMD EPYC).", "pydefect, finite-size charge corrections, 21 runs: 2 to 3 s each on 4 vCPUs, summing to 43 s.", "Its runs, timed or not, include those on the perfect crystal, and the semilocal search for the defect's structures."]}}